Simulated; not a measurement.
{"formula": "KI", "space_group": "Fm-3m", "property": "the electronic and static permittivities, Born charges and optical vibrations at Γ", "method": {"name": "the dielectric response, starting from the crystal as relaxed in revPBE", "program": "our DFT code", "run_in": "revPBE", "as_run": ["Our DFT code calculated the response to a field and the vibrations at Γ by perturbation theory in revPBE, for the relaxed crystal."], "by_quantity": ["birefringence: revPBE, of the electrons alone, at long wavelengths; in size", "refractive index: revPBE, of the electrons alone, at long wavelengths"], "in_general": "Perturbation theory gives the electronic permittivity and, except in most magnets, the Born charges. Where it can't take the ground state's functional, another stands in. Harmonic vibrations give the ions' part. Against measurements, r²SCAN's electronic permittivity was typically 5% off (HSE06's 2%), at worst 31% high or 66% low, and the top frequency 3%. Across 120 crystals, r²SCAN's static permittivity was typically 4% off below 20, and 21% above. Our DFT code gives the electrons' response and force constants. A repeat uses VASP. Our own scripts take slopes where runs give only forces or Berry phases, impose symmetry and sum rules, find the modes, and apply Gonze and Lee's formulas."}, "notes": ["Our DFT code calculated the response to a field and the vibrations at Γ by perturbation theory in revPBE, for the relaxed crystal."], "structure": {"cell": {"a": 7.393}, "sites": [["K", "4a", 0, 0, 0], ["I", "4b", 0.5, 0.5, 0.5]], "relaxed_in": "revPBE", "starting_structure": "a measured one from the Crystallography Open Database"}, "values": {"electronic_permittivity": 2.62, "static_permittivity": 7.0, "refractive_index": 1.62, "birefringence": 0, "lowest_optical_vibration_at_Γ_in_cm⁻¹": 72, "highest_vibration_at_Γ_without_the_longitudinal_shift_in_cm⁻¹": 72, "highest_vibration_at_Γ_with_the_longitudinal_shift_in_cm⁻¹": 118}, "notes_on_the_results": {"notes": ["Electronic permittivity ε∞, with the ions held: 2.62. Well below the gap and above the vibrations, the mean gives a refractive index of 1.620.", "Born charges in e, as means over directions: K +1.18, I −1.18.", "Static permittivity, with the ions free and the cell held: 6.96. The ions' part comes from the vibration at 72 cm⁻¹, whose kinetic energy is 76% K and 24% I.", "Optical vibrations at Γ, without the longitudinal shift, in cm⁻¹: 72* (×3). Those marked * are infrared-active. With the field that a long polar wave brings, the highest frequency in any direction is 118 cm⁻¹."]}, "run_times": {"this_calculation": ["Our DFT code, revPBE DFPT Γ-point phonons, permittivity and Born charges with their ground state (2 atoms, 5×5×5 k-mesh, 6×6×6 k-mesh for the field's response in a reduced basis): 55 s on 4 vCPUs (Intel Xeon)."]}}